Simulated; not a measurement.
{"formula": "Ti2Pt2AlSb", "space_group": "I-42d", "property": "lattice thermal conductivity", "of": {"temperature_K": 600}, "method": {"name": "the phonons' Boltzmann equation with three-phonon, four-phonon and isotope scattering, and wave-like tunnelling between branches, on forces from r²SCAN", "program": "The DFT code, phono3py 4.13 and FourPhonon 1.3, with our own scripts for the force constants", "known_error": "In our test of r²SCAN near 300 K on 44 crystals that are bonded in three dimensions, it lay typically 13% above single crystals' measured values and 50% above polycrystals', and one in ten was off by a factor of 2."}, "notes": ["The crystal is taken as perfectly ordered, and any mixing of its elements on one kind of site, as in a solid solution, would usually lower the conductivity, and greatly if their masses differ widely.", "The conductivity is a mean over directions, for the perfect lattice as it is at 0 K, whether or not that survives to this temperature.", "The force constants were fitted to the forces in 118 randomly displaced supercells, with Born charges found by perturbation theory with r²SCAN.", "The strongest bonds set the cubic forces' share, which says little of a loosely held atom.", "The carriers' medians are weighted by the heat that each mode carries, and that of the free path needn't be the product of the other two. These medians follow whichever modes still carry the heat, so more scattering can raise them.", "Branches are counted from the lowest at each wavevector.", "The phonons' mesh has 810 wavevectors, and a listed mode's share of the heat is that of all its equivalent wavevectors together. The modes nearest Γ also stand for the longer waves that the mesh misses, so their shares, and those of the lowest frequencies, depend on the mesh.", "Tunnelling between branches is in the conductivity, and is left out of the shares of the heat and of the medians.", "Wavevectors q are in the reciprocal axes of the conventional cell.", "The values leave out spin–orbit coupling.", "The remaining notes are on the crystal's structure and ground state.", "In an intermetallic compound, boride, carbide or silicide of a transition metal, the gap in r²SCAN can be too wide as well as too narrow.", "With spin–orbit coupling a gap in r²SCAN is usually too narrow, so it needn't be nearer the real one than the gap without."], "values": {"conductivity_W_per_m_K": 7.3, "conductivity_by_axis_W_per_m_K": {"a": 7.4, "b": 7.4, "c": 7.0}, "isotopically_pure_conductivity_W_per_m_K": 7.3, "conductivity_in_100_nm_grains_W_per_m_K": 4.1, "conductivity_by_axis_within_one_100_nm_grain_W_per_m_K": {"a": 4.2, "b": 4.2, "c": 3.9}, "frequency_below_which_heat_is_carried_in_100_nm_grains_cm-1": {"50%": 65, "90%": 122}, "percent_of_heat_by_the_lowest_three_branches_in_100_nm_grains": 73, "lattice_thermal_diffusivity_mm2_per_s": 3.4, "isochoric_heat_capacity_MJ_per_m3_K": 2.15, "heat_carriers": {"median_free_path_nm": 76, "median_speed_km_per_s": 2.5, "median_lifetime_ps": 23, "percent_of_heat_capacity_that_carries_half_the_heat": 0.78}, "frequency_below_which_heat_is_carried_cm-1": {"50%": 51, "90%": 105}, "percent_of_heat_by_frequency_cm-1": {"0 to 20": 10, "20 to 40": 25, "40 to 60": 25, "60 to 80": 20, "80 to 100": 9, "100 to 120": 5, "120 to 140": 2, "over 140": 4}, "percent_of_heat_by_branch": {"1": 28, "2": 23, "3": 34, "4": 2, "5": 2, "6": 1, "7 to 36": 11}, "modes_that_carry_the_most_heat": [{"branch": 3, "at": "q = (1/9, 0, 0)", "equivalent_wavevectors": 4, "frequency_cm-1": 29, "speed_km_per_s": 4.7, "lifetime_ps": 140, "percent_of_heat": 7.5}, {"branch": 3, "at": "q = (1/9, 0, 1/5)", "equivalent_wavevectors": 8, "frequency_cm-1": 41, "speed_km_per_s": 4.8, "lifetime_ps": 47, "percent_of_heat": 4.4}, {"branch": 3, "at": "q = (0, 0, 1/5)", "equivalent_wavevectors": 2, "frequency_cm-1": 26, "speed_km_per_s": 4.7, "lifetime_ps": 130, "percent_of_heat": 3.1}, {"branch": 3, "at": "q = (1/9, 1/9, 1/5)", "equivalent_wavevectors": 8, "frequency_cm-1": 51, "speed_km_per_s": 4.7, "lifetime_ps": 28, "percent_of_heat": 2.2}, {"branch": 1, "at": "q = (1/9, 0, 0)", "equivalent_wavevectors": 4, "frequency_cm-1": 17, "speed_km_per_s": 2.8, "lifetime_ps": 110, "percent_of_heat": 2.2}, {"branch": 2, "at": "q = (1/9, 0, 0)", "equivalent_wavevectors": 4, "frequency_cm-1": 17, "speed_km_per_s": 2.8, "lifetime_ps": 110, "percent_of_heat": 2.1}, {"branch": 1, "at": "q = (1/9, 0, 1/5)", "equivalent_wavevectors": 8, "frequency_cm-1": 19, "speed_km_per_s": 2.3, "lifetime_ps": 92, "percent_of_heat": 2.0}, {"branch": 3, "at": "q = (1/9, 1/9, 0)", "equivalent_wavevectors": 4, "frequency_cm-1": 43, "speed_km_per_s": 4.8, "lifetime_ps": 40, "percent_of_heat": 1.9}], "heat_capacity_weighted_anharmonic_linewidth_percent_of_frequency": 1.2, "cubic_forces_at_classical_thermal_displacements_percent_of_harmonic": 20, "four_phonon_percent_of_heat_carrying_phonons_scattering": 5, "tunnelling_percent_of_conductivity": 3}, "structure": {"cell": {"a": 6.091, "c": 12.174}, "sites": [["Ti", "8c", 0, 0, 0.2446], ["Pt", "8d", 0.2363, 0.25, 0.125], ["Al", "4a", 0, 0, 0], ["Sb", "4b", 0, 0, 0.5]], "relaxed_in": "r²SCAN", "starting_structure": "a calculated one from the Open Quantum Materials Database"}, "ground_state": {"method": "r²SCAN", "program": "dft", "energy_above_hull_meV_per_atom": 0, "magnetic_order": "none"}, "notes_on_the_results": {"notes": ["The conductivity would be 6% higher without four-phonon scattering, and 1% lower in the relaxation-time approximation.", "Our own correction for the longest sound waves, which phono3py's mesh samples poorly, gives 13% of the conductivity.", "The grains' walls are taken to scatter every phonon. The conductivity in grains includes 0.22 W/(m K) of tunnelling, which was calculated again with the walls' scattering added to the modes' widths. The values by axis within one grain include tunnelling.", "Tunnelling isn't calculated again for the mean values without four-phonon scattering and with one isotope of each element, but is held at 0.22 W/(m K).", "By the fitted force constants, the lowest optical mode at Γ is 97 cm⁻¹, with 72% of its kinetic energy on Pt and 26% on Sb; and the lowest mode of the waves that double the cell, at the zone-boundary point q = (0, 0, 1), is 69 cm⁻¹, moving the atoms mostly perpendicular to c, with 67% of its kinetic energy on Pt and 20% on Sb. A mode can be low because its atoms are heavy, so these shares needn't show which atom is held most loosely.", "A separate calculation of its harmonic spectrum, by frozen waves, found no imaginary mode at its own wavevectors."]}, "run_times": {"this_property": ["Drawing of randomly displaced supercells: 1 s on 4 vCPUs (AMD EPYC).", "r²SCAN single point, 112 runs: from 7 s (36 atoms, 12 k-points) to 39 s (60 atoms, 12 k-points) on 16 vCPUs (AMD EPYC), summing to 33 min.", "r²SCAN single point, 10 runs (36 atoms, 9 k-points): 16 to 21 s each on 4 vCPUs (AMD EPYC), summing to 3.3 min.", "r²SCAN DFPT permittivity and Born charges with their ground state (12 atoms, 5×5×5 k-mesh, further k-points of its own for the field's response): 22 s on 16 vCPUs (AMD EPYC).", "phono3py and FourPhonon, phonon Boltzmann transport with three-phonon scattering and randomly sampled four-phonon processes, after a fit of force constants to given forces (12 atoms, 810 three-phonon q-points): 3.5 min on 16 vCPUs (AMD EPYC).", "Together these used 10 vCPU-hours."]}}